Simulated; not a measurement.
{"material": "amorphous Ge₄₂S₅₈", "family": "infrared chalcogenide glasses", "design": {"base": "S", "second": "Ge", "second_percent": 42, "third": null, "third_percent": 0, "fourth": null, "fourth_percent": 0}, "nominal_atomic_percent": {"Ge": 42.0, "S": 58.0}, "method": "One cell of this glass, which learned potentials quenched from the melt and DFT then relaxed. One cell's values scatter about the glass's. The melts were cooled under a load, which was chosen to bring six trial glasses near their measured densities. So fast a quench leaves more disorder than a real glass has, and the composition may really crystallise or unmix. VASP then calculated the cells in r²SCAN+rVV10 at one k-point, without spin. A cell counts as relaxed if no force is over 0.15 eV/Å. A learned potential proposes how the ions follow a strain or a field, and directions in which it slides are pinned. That can leave one cell's modulus a fifth too high. The moduli are Voigt's averages, an upper bound. Neighbours are counted within 0.4 Å of the sum of their covalent radii but not across four-membered rings, and their means are over the atoms. The mean bond length averages each kind of bond's median. The formation energy is from the elements' crystals and molecules, whose runs had their own cutoff and k-meshes, with no correction. The electrons' responses are plain r²SCAN's. The spectrum is of independent electrons on a finer mesh, with the empty bands raised by HSE06's shift. Tauc's line is fitted where α is 100,000 to 400,000 per cm. The index is at 1550 nm, from that spectrum alone. The index leaves out the defects' absorption, below the Tauc gap or under 0.25 eV in r²SCAN. A nearly gapless cell's index can be a fifth from the others'.", "check_against_measurements": {"summary": "Against measurements on chalcogenide films and glasses, this method's mean error, and its root-mean-square error in a change, were: density 3% low and 4% (32 cases, and 1 with no value); Young's modulus 14% low and 20% (32 cases); index 7% high and 11% (18 cases); dielectric constant κ 4% high and 24% (8 cases, and 2 with no value); Tauc gap 22% low and 29% (27 cases). Over amorphous materials of all sorts, they were 1% high and 2% for 50 bond lengths, and 1% high and 13% for 53 coordination numbers. Between like materials the Tauc gap did no better than predicting no change. There were too few cases to judge dielectric constant κ. No formation energy or thermal conductivity was compared.", "properties": {"density": {"bar": "met", "least_change_taken_as_resolved": "10%"}, "Young's modulus": {"bar": "missed, with an error in a change of 20%, against a bar of 13% and 44% for predicting no change", "least_change_taken_as_resolved": "22%"}, "refractive index": {"bar": "missed, with an error in a change of 11%, against a bar of 3.5% and 22% for predicting no change", "least_change_taken_as_resolved": "13%"}, "mean bond length": {"bar": "missed, with an error in a change of 2.7% among films, against a bar of 2% and 22% for predicting no change", "least_change_taken_as_resolved": "4%"}, "mean coordination number": {"bar": "missed, with an error in a change of 13% (15% among films), against a bar of 10% and 69% for predicting no change", "least_change_taken_as_resolved": "17%"}}, "failed": {"Tauc gap, between like materials": "an error in a change of 29%, against a bar of 9% and 24% for predicting no change"}}, "atoms_in_the_cell": {"Ge": 42, "S": 58}, "density_g_per_cm3": 3.282, "youngs_modulus_gpa": 27.975, "mean_coordination": 2.8, "mean_bond_length_angstrom": 2.292, "formation_energy_ev_per_atom": -0.225, "bulk_modulus_gpa": 17.808, "shear_modulus_gpa": 11.297, "failures": [], "structure_from_the_learned_potential": {"cubic_cell_side_angstrom": 13.498, "positions_angstrom": {"Ge": [[2.12, 3.909, 2.918], [0.757, 3.071, 12.79], [7.809, 1.73, 1.716], [12.375, 11.529, 8.308], [4.349, 4.061, 9.422], [6.096, 9.99, 13.332], [9.912, 4.651, 2.853], [13.34, 8.263, 7.352], [13.006, 13.172, 12.091], [5.274, 6.133, 12.125], [1.839, 12.441, 12.877], [7.401, 6.269, 9.693], [7.091, 4.933, 4.671], [7.299, 12.471, 6.304], [4.3, 1.463, 1.484], [4.746, 8.115, 10.66], [3.496, 6.618, 7.238], [5.894, 7.064, 5.509], [9.843, 11.141, 4.105], [5.482, 8.345, 1.577], [3.157, 13.094, 3.025], [12.871, 0.109, 9.647], [12.349, 8.093, 4.147], [10.163, 2.98, 12.783], [6.927, 4.89, 2.014], [4.142, 10.816, 3.722], [6.602, 10.38, 3.866], [11.368, 2.03, 9.026], [0.058, 0.79, 3.042], [7.117, 12.641, 12.866], [12.336, 10.404, 2.373], [13.073, 6.496, 2.305], [5.144, 1.792, 4.915], [0.985, 8.204, 10.579], [2.782, 0.842, 9.901], [9.982, 0.126, 6.733], [11.721, 10.132, 11.237], [5.486, 11.818, 9.977], [2.625, 2.017, 5.979], [12.885, 7.85, 0.121], [2.438, 8.024, 4.277], [10.608, 4.697, 10.172]], "S": [[7.377, 10.266, 5.979], [8.773, 13.449, 4.862], [3.204, 12.214, 9.643], [3.548, 9.306, 1.998], [8.128, 11.163, 2.52], [9.347, 5.332, 4.866], [6.946, 2.925, 5.672], [1.243, 3.574, 4.886], [0.179, 9.861, 0.699], [0.63, 10.331, 7.52], [6.322, 4.7, 8.54], [9.536, 2.659, 10.353], [0.039, 9.99, 4.217], [11.467, 7.817, 6.192], [6.805, 8.093, 3.368], [1.153, 7.017, 12.422], [6.515, 8.306, 9.311], [0.446, 10.334, 10.946], [12.976, 7.233, 9.293], [4.404, 9.963, 11.834], [8.768, 0.251, 0.347], [4.074, 4.341, 11.664], [11.293, 12.301, 2.49], [1.722, 5.905, 1.985], [10.805, 10.18, 9.192], [6.154, 0.198, 11.221], [11.108, 5.073, 12.261], [3.952, 6.135, 4.685], [5.465, 11.927, 0.736], [12.437, 3.997, 9.126], [1.264, 12.561, 1.788], [8.408, 12.952, 8.186], [5.094, 6.172, 0.956], [7.961, 10.611, 12.31], [2.901, 8.271, 9.388], [1.422, 2.303, 1.516], [1.321, 6.966, 6.293], [4.566, 1.88, 9.076], [2.619, 4.69, 8.238], [1.751, 0.096, 4.756], [8.859, 5.859, 1.331], [4.289, 3.468, 2.767], [3.563, 9.704, 5.54], [11.707, 12.297, 6.321], [10.733, 8.8, 2.706], [9.497, 6.241, 8.947], [6.797, 3.235, 0.444], [12.074, 4.499, 2.341], [11.087, 8.267, 12.287], [2.389, 1.286, 12.113], [11.102, 11.966, 12.317], [12.338, 1.678, 12.984], [9.629, 2.402, 2.8], [6.179, 0.755, 2.944], [1.008, 1.265, 8.608], [5.263, 13.188, 6.123], [7.47, 5.917, 11.88], [10.581, 2.222, 6.943]]}}, "structure_relaxed_by_dft": {"cubic_cell_side_angstrom": 13.543, "positions_angstrom": {"Ge": [[2.2, 3.894, 2.887], [0.805, 3.08, 12.823], [7.855, 1.696, 1.716], [12.404, 11.623, 8.315], [4.346, 4.168, 9.692], [6.093, 9.797, 13.287], [10.017, 4.582, 2.889], [13.378, 8.311, 7.265], [13.071, 13.221, 12.119], [4.692, 6.514, 12.351], [1.901, 12.489, 12.801], [7.284, 6.473, 9.9], [7.215, 4.863, 4.712], [7.341, 12.543, 6.353], [4.393, 1.378, 1.501], [4.654, 8.051, 10.317], [3.478, 6.72, 7.415], [6.024, 6.993, 5.567], [9.921, 11.141, 4.118], [5.636, 8.21, 1.643], [3.212, 13.055, 3.007], [12.926, 0.157, 9.671], [12.426, 8.08, 4.005], [10.2, 2.889, 12.889], [7.013, 4.853, 2.148], [4.205, 10.773, 3.718], [6.656, 10.426, 3.937], [11.363, 2.081, 9.131], [0.085, 0.712, 2.934], [7.073, 12.538, 12.931], [12.413, 10.424, 2.266], [13.182, 6.455, 2.173], [5.169, 1.781, 4.977], [1.012, 8.333, 10.417], [2.784, 0.919, 9.907], [10.003, 0.23, 6.763], [11.742, 10.195, 11.229], [5.37, 11.728, 9.997], [2.636, 1.976, 5.941], [12.992, 7.881, 13.525], [2.555, 7.945, 4.297], [10.508, 4.736, 10.326]], "S": [[7.382, 10.338, 6.075], [8.825, 13.487, 4.879], [3.074, 12.308, 9.66], [3.684, 9.255, 2.023], [8.167, 11.222, 2.571], [9.497, 5.172, 4.946], [6.931, 2.905, 5.815], [1.342, 3.617, 4.886], [0.227, 9.896, 0.587], [0.555, 10.422, 7.393], [6.316, 4.775, 8.781], [9.51, 2.642, 10.449], [0.11, 9.951, 4.077], [11.553, 7.78, 6.049], [6.926, 8.166, 3.497], [1.21, 7.103, 12.261], [6.531, 8.426, 9.063], [0.401, 10.427, 10.904], [12.946, 7.37, 9.236], [4.481, 9.937, 11.686], [8.728, 0.189, 0.314], [4.184, 4.303, 11.886], [11.372, 12.325, 2.468], [1.801, 5.86, 1.858], [10.786, 10.318, 9.193], [6.069, 0.046, 11.305], [10.993, 5.06, 12.428], [4.053, 6.06, 4.848], [5.453, 11.741, 0.737], [12.392, 4.065, 9.303], [1.334, 12.567, 1.703], [8.457, 13.07, 8.223], [5.229, 6.04, 1.386], [7.99, 10.547, 12.365], [2.804, 8.759, 9.127], [1.501, 2.29, 1.49], [1.343, 6.969, 6.316], [4.549, 1.982, 9.119], [2.568, 4.93, 8.626], [1.75, 0.061, 4.693], [8.92, 5.85, 1.451], [4.36, 3.377, 2.795], [3.588, 9.683, 5.557], [11.763, 12.49, 6.348], [10.812, 8.82, 2.576], [9.428, 6.309, 9.165], [6.869, 3.248, 0.505], [12.181, 4.45, 2.295], [11.148, 8.287, 12.246], [2.403, 1.305, 12.135], [11.14, 12.037, 12.329], [12.425, 1.64, 13.101], [9.749, 2.323, 2.734], [6.255, 0.712, 2.989], [0.981, 1.391, 8.647], [5.286, 13.25, 6.176], [7.067, 6.481, 12.084], [10.579, 2.333, 7.044]]}}, "run_times": ["melt and quench on a learned NEP in LAMMPS, and an anneal on PET-MAD-S 1.6, 6 runs (100 atoms): 1,227 to 1,414 s each on 4 vCPUs (AMD EPYC).", "r²SCAN+rVV10 relaxation in VASP, 6 runs (100 atoms): 282 to 1,413 s each on 16 vCPUs (AMD EPYC).", "r²SCAN response to a field in VASP, 4 runs (100 atoms): 868 to 2,356 s each on 16 vCPUs (AMD EPYC, Intel Xeon).", "r²SCAN+rVV10 force constants in VASP, 4 runs (100 atoms): 428 to 745 s each on 16 vCPUs (AMD EPYC).", "r²SCAN+rVV10 elastic constants in VASP, 6 runs (100 atoms): 608 to 1,185 s each on 16 vCPUs (AMD EPYC).", "HSE06 levels in VASP, 4 runs (100 atoms): 107 to 184 s each on 16 vCPUs (AMD EPYC).", "r²SCAN optical spectrum in VASP, 4 runs (100 atoms): 365 to 634 s each on 16 vCPUs (AMD EPYC, Intel Xeon)."]}